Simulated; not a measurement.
{"formula": "ScPt2In", "space_group": "Fm-3m", "property": "phonon-limited electrical resistivity", "method": {"name": "An attempt at harmonic phonons and their coupling to the electrons by linear response in r²SCAN, without spin–orbit coupling", "program": "dft", "known_error": "In our tests, several metals that have been made had an imaginary phonon in PBEsol, and of the 48 that didn't, three had one in r²SCAN."}, "notes": ["The remaining notes are on the crystal's structure and ground state.", "A real form can lie above another if it is made at high pressure or temperature. DFT can also misrank two forms, as r²SCAN puts rutile above anatase, and hcp Co above bcc."], "structure": {"cell": {"a": 6.547}, "sites": [["Sc", "4a", 0, 0, 0], ["Pt", "8c", 0.25, 0.25, 0.25], ["In", "4b", 0.5, 0.5, 0.5]], "relaxed_in": "r²SCAN", "starting_structure": "a calculated one from the Materials Project"}, "values": {"resistivity_300K_microohm_cm": null}, "ground_state": {"method": "r²SCAN", "program": "dft", "energy_above_hull_meV_per_atom": 12, "magnetic_order": "none"}, "notes_on_the_results": {"notes": ["No value is given. In r²SCAN it has an imaginary harmonic phonon, of 4.6i meV at q = (0.5, 0.5, 0) in the reciprocal axes of the cell that is given. The crystal may distort, or be held by its atoms' own motion, or the functional may be wrong. A mode this small can also come from too few k-points. In that phonon, Pt has 64% of the atoms' mean square displacement, In 19% and Sc 16%. Of the mean square motion between Pt and its nearest neighbours (In and Sc), 3% is along the bonds and the rest across them. There were 2 runs, in which the phonons' mesh, the k-points and the Fermi surface's mesh stood for supercells of the following widths. At 14, 42 and 102 Å, a calculated phonon was imaginary, at 1.0i meV. At 19, 37 and 111 Å, a calculated phonon was imaginary, at 4.6i meV. Spin–orbit coupling is left out, which may matter with Pt.", "The remaining notes are on the crystal's structure and ground state.", "The crystal lies 12 meV per atom above another structure of this formula, one from our own calculations in space group Pmma."]}, "run_times": {"this_property": ["r²SCAN single point (4 atoms, 5×5×5 k-mesh): 4 s on 4 vCPUs (Intel Xeon Platinum 8259CL).", "r²SCAN relaxation, 2 runs (4 atoms, 4 steps): 7 s (8×8×8 k-mesh) and 9 s (14×14×14 k-mesh) on 4 vCPUs.", "r²SCAN DFPT electron–phonon coupling with its ground state, Boltzmann resistivity and Eliashberg equations, stopped early after an imaginary phonon (4 atoms, 9×9×9 k-mesh, 3×3×3 q-mesh): 5.2 min on 16 vCPUs (AMD EPYC).", "r²SCAN DFPT electron–phonon coupling with its ground state, Boltzmann resistivity and Eliashberg equations, stopped early after an imaginary phonon (4 atoms, 8×8×8 k-mesh, 4×4×4 q-mesh): 59 s on 16 vCPUs (AMD EPYC).", "Together these used 1.7 vCPU-hours."]}}